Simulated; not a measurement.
{"formula": "Ca2Au2In", "space_group": "P4/mbm", "property": "Mössbauer parameters", "of": {"nucleus": "197Au"}, "method": {"name": "r²SCAN", "program": "dft", "known_error": "Those of linear gold(I) were 11 to 38% too small, and those of square-planar gold(III) up to 1.9 mm/s off, most of all where the measured one is near zero."}, "notes": ["Spin–orbit coupling is left out, which can move the gradients at and beside Au and In. In our tests it moved some heavy elements' by next to nothing, and Bi's in Bi₂Se₃ by over half.", "The line was fitted to shifts from −1.47 to +2.45 mm/s, so one outside that range may be further off."], "structure": {"cell": {"a": 7.84, "c": 3.958}, "sites": [["Ca", "4g", 0.1723, 0.6723, 0], ["Au", "4h", 0.3713, 0.8713, 0.5], ["In", "2b", 0, 0, 0.5]], "relaxed_in": "r²SCAN", "starting_structure": "a calculated one from the Alexandria database"}, "values": {"sites": {"Au": {"isomer_shift_mm_per_s": null, "quadrupole_splitting_mm_per_s": 2.67, "Vzz_1e21_V_per_m2": 24.8, "asymmetry": 0.3, "Vzz_axis": "along c"}}}, "ground_state": {"method": "r²SCAN", "program": "dft", "energy_above_hull_meV_per_atom": 31, "magnetic_order": "none"}, "notes_on_the_results": {"notes": ["The parameters are for atoms at rest. Velocities are for the γ ray of 77.3 keV. The splitting has the sign of eQVzz, for the ground level's tabulated quadrupole moment Q of +547 mb (Stone, IAEA, INDC(NDS)-0833, 2021).", "At Au the isomer shift comes out as +6.23 mm/s.", "By Löwdin's projections in the DFT code, Au's d orbitals hold 9.69 electrons, and dxy + dx²−y² − (dxz + dyz)/2 − dz² is 0.00, with z along the axis of Vzz. These counts move charge from anions to cations, so they compare only between sites with like neighbours, and to about 0.03 electron. A positive imbalance makes Vzz more positive, but uneven p orbitals, which aren't counted, often outweigh it.", "The isomer shift is against a source in Pt, from the density at the nucleus by a straight line that is fitted to the measured shifts of 12 sites. It misses those by nearly a fifth of their range, so the shift isn't given as a value."]}, "run_times": {"this_property": ["r²SCAN single point with electric field gradients (10 atoms, 1,664 k-points): 2.2 min on 4 vCPUs (Intel Xeon).", "r²SCAN single point with electric field gradients on a coarser k-mesh as a check (10 atoms, 704 k-points): 40 s on 4 vCPUs (Intel Xeon).", "r²SCAN single point (10 atoms, 400 k-points): 29 s on 4 vCPUs (Intel Xeon).", "Together these used 13 vCPU-minutes."]}}